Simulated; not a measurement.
{"series": "Wet etching by H₂SO₄, with 3 further water molecules: Si–NH₂, with NH₂ or NHSiH₃ on the centre", "what_changes": "the number of NHSiH₃ groups on the centre", "about": "These values are gathered from the members' own records, and the series may have further members that aren't given here. A pair of members is compared in the methods that have both. The methods disagree on it if two put it in opposite orders, each by more than any stated margin, and it's otherwise too close to tell if one is within that margin. Signs are counted likewise. A percentage is null where the mean size is within the margin. Agreement between methods doesn't show that they're right.", "quantities": [{"quantity": "the free-energy barrier at 25 °C, in kJ/mol, as the largest rise from the separate reactants, their complex or an intermediate", "methods_and_checks": ["Each cluster is a free molecule, whose name gives the bond that breaks after a dash, or as atoms 1 and 2 of its SMILES, and one step's rate isn't a film's etch rate. The functionals' values are def2-TZVPD single points by PySCF 2.15.1, in SMD water unless another continuum is named, on B3LYP-D4's structures, which a learned potential proposed, and with B3LYP-D4's vibrations. Any CCSD(T) is Psi4 1.11's DLPNO, with MP2's correction to the basis limit and ωB97M-V's solvation. The separate reactants are the cluster alone, and the etchant with its waters, each at 1 mol/L but for water, which is pure. Every method's barrier is along the path whose top is the lowest found by ωB97M-V, though it may start from a minimum beside that path, and every method's highest free energy is on that same path, which needn't be the lowest by the other methods. These calculations missed their check against measurements. ωB97M-V's barriers are 13 kJ/mol (17%) off on average for molecules in water, and order 49 of 53 clearly different pairs rightly, but its differences are about as far off as the measured ones are large. Against films' etch rates it's 27 kJ/mol (30%) off for Si, Ge and their compounds, and 44 (54%) too low for metals' oxides. It orders only 24 of 35 clear pairs of films rightly, and wrongly makes nitride faster than silica in dilute HF, and Ge slower than Si in H₂O₂.", "The etchant's parts start together, and the cost of bringing them together from a dilute bath is left out."], "members": [{"member": "Si(NH₂)₃–NH₂", "note": "Associative. Its zero leaves out the coming together of HSO₄⁻ and H₃O⁺ from a dilute bath, whose free energy is +21 kJ/mol by ωB97M-V at 1 mol/L, from three waters round each.", "ωB97M-V": 43.5, "PBE0-D3(BJ)": 42.1, "r²SCAN-D4": 42.3, "LC-ωPBE-D3(BJ)": 48.6, "ωB97M-V in C-PCM": 37.5}, {"member": "Si(NHSiH₃)₃–NH₂", "note": "Associative. Its zero leaves out the coming together of HSO₄⁻ and H₃O⁺ from a dilute bath, whose free energy is +21 kJ/mol by ωB97M-V at 1 mol/L, from three waters round each.", "ωB97M-V": 31.1, "PBE0-D3(BJ)": 34.2, "r²SCAN-D4": 25.3, "LC-ωPBE-D3(BJ)": 30.7, "ωB97M-V in C-PCM": 50.0}], "agreement": {"margin": 4.0, "all methods": {"on_each_member's_sign": {"agree": 2, "disagree": 0}, "on_each_pair's_order": {"agree": 0, "disagree": 1}}, "PBE0-D3(BJ) against ωB97M-V": {"on_each_member's_sign": {"agree": 2, "disagree": 0}, "on_each_pair's_order": {"agree": 1, "disagree": 0}, "mean_difference": 0.85, "mean_absolute_difference_as_percent_of_the_mean_size": 6.0, "mean_absolute_difference_in_changes_between_members_as_percent_of_their_mean_size": 36.3}, "r²SCAN-D4 against ωB97M-V": {"on_each_member's_sign": {"agree": 2, "disagree": 0}, "on_each_pair's_order": {"agree": 1, "disagree": 0}, "mean_difference": -3.5, "mean_absolute_difference_as_percent_of_the_mean_size": 9.4, "mean_absolute_difference_in_changes_between_members_as_percent_of_their_mean_size": 37.1}, "LC-ωPBE-D3(BJ) against ωB97M-V": {"on_each_member's_sign": {"agree": 2, "disagree": 0}, "on_each_pair's_order": {"agree": 1, "disagree": 0}, "mean_difference": 2.35, "mean_absolute_difference_as_percent_of_the_mean_size": 7.4, "mean_absolute_difference_in_changes_between_members_as_percent_of_their_mean_size": 44.4}, "ωB97M-V in C-PCM against ωB97M-V": {"on_each_member's_sign": {"agree": 2, "disagree": 0}, "on_each_pair's_order": {"agree": 0, "disagree": 1}, "mean_difference": 6.45, "mean_absolute_difference_as_percent_of_the_mean_size": 33.4, "mean_absolute_difference_in_changes_between_members_as_percent_of_their_mean_size": 200.8}}}, {"quantity": "the path's highest free energy above the separate reactants at 25 °C, in kJ/mol", "methods_and_checks": ["Each cluster is a free molecule, whose name gives the bond that breaks after a dash, or as atoms 1 and 2 of its SMILES, and one step's rate isn't a film's etch rate. The functionals' values are def2-TZVPD single points by PySCF 2.15.1, in SMD water unless another continuum is named, on B3LYP-D4's structures, which a learned potential proposed, and with B3LYP-D4's vibrations. Any CCSD(T) is Psi4 1.11's DLPNO, with MP2's correction to the basis limit and ωB97M-V's solvation. The separate reactants are the cluster alone, and the etchant with its waters, each at 1 mol/L but for water, which is pure. Every method's barrier is along the path whose top is the lowest found by ωB97M-V, though it may start from a minimum beside that path, and every method's highest free energy is on that same path, which needn't be the lowest by the other methods. These calculations missed their check against measurements. ωB97M-V's barriers are 13 kJ/mol (17%) off on average for molecules in water, and order 49 of 53 clearly different pairs rightly, but its differences are about as far off as the measured ones are large. Against films' etch rates it's 27 kJ/mol (30%) off for Si, Ge and their compounds, and 44 (54%) too low for metals' oxides. It orders only 24 of 35 clear pairs of films rightly, and wrongly makes nitride faster than silica in dilute HF, and Ge slower than Si in H₂O₂.", "The etchant's parts start together, and the cost of bringing them together from a dilute bath is left out."], "members": [{"member": "Si(NH₂)₃–NH₂", "ωB97M-V": -35.8, "PBE0-D3(BJ)": -34.9, "r²SCAN-D4": -33.6, "LC-ωPBE-D3(BJ)": -39.4, "ωB97M-V in C-PCM": -41.6}, {"member": "Si(NHSiH₃)₃–NH₂", "ωB97M-V": -1.5, "PBE0-D3(BJ)": -4.2, "r²SCAN-D4": -7.2, "LC-ωPBE-D3(BJ)": -10.7, "ωB97M-V in C-PCM": 7.5}], "agreement": {"margin": 4.0, "all methods": {"on_each_member's_sign": {"agree": 1, "disagree": 1}, "on_each_pair's_order": {"agree": 1, "disagree": 0}}, "PBE0-D3(BJ) against ωB97M-V": {"on_each_member's_sign": {"agree": 1, "disagree": 0, "too_close_to_tell": 1}, "on_each_pair's_order": {"agree": 1, "disagree": 0}, "mean_difference": -0.9, "mean_absolute_difference_as_percent_of_the_mean_size": 9.7, "mean_absolute_difference_in_changes_between_members_as_percent_of_their_mean_size": 10.5}, "r²SCAN-D4 against ωB97M-V": {"on_each_member's_sign": {"agree": 1, "disagree": 0, "too_close_to_tell": 1}, "on_each_pair's_order": {"agree": 1, "disagree": 0}, "mean_difference": -1.75, "mean_absolute_difference_as_percent_of_the_mean_size": 21.2, "mean_absolute_difference_in_changes_between_members_as_percent_of_their_mean_size": 23.0}, "LC-ωPBE-D3(BJ) against ωB97M-V": {"on_each_member's_sign": {"agree": 1, "disagree": 0, "too_close_to_tell": 1}, "on_each_pair's_order": {"agree": 1, "disagree": 0}, "mean_difference": -6.4, "mean_absolute_difference_as_percent_of_the_mean_size": 34.3, "mean_absolute_difference_in_changes_between_members_as_percent_of_their_mean_size": 16.3}, "ωB97M-V in C-PCM against ωB97M-V": {"on_each_member's_sign": {"agree": 1, "disagree": 0, "too_close_to_tell": 1}, "on_each_pair's_order": {"agree": 1, "disagree": 0}, "mean_difference": 1.6, "mean_absolute_difference_as_percent_of_the_mean_size": 39.7, "mean_absolute_difference_in_changes_between_members_as_percent_of_their_mean_size": 43.1}}}, {"quantity": "the free energy of the whole reaction with the neutral reagent, between separate molecules with no explicit water at 25 °C, in kJ/mol", "methods_and_checks": ["Each cluster is a free molecule, whose name gives the bond that breaks after a dash, or as atoms 1 and 2 of its SMILES, and one step's rate isn't a film's etch rate. The functionals' values are def2-TZVPD single points by PySCF 2.15.1, in SMD water unless another continuum is named, on B3LYP-D4's structures, which a learned potential proposed, and with B3LYP-D4's vibrations. Any CCSD(T) is Psi4 1.11's DLPNO, with MP2's correction to the basis limit and ωB97M-V's solvation. The separate reactants are the cluster alone, and the etchant with its waters, each at 1 mol/L but for water, which is pure.", "Against eight measured equilibria, ωB97M-V's net reactions are 28 kJ/mol (109%) too favourable for the four in which HF replaces a borate's OH, and 6 (47%) off on average for the rest."], "members": [{"member": "Si(NH₂)₃–NH₂", "note": "The form of N[Si](N)(N)OS(=O)(=O)O that is used has NH₃(Si) and O(S) in place of the named form's NH₂(Si) and OH(S), since none was found that is clearly lower by ωB97M-V.", "ωB97M-V": -129.5, "PBE0-D3(BJ)": -130.3, "r²SCAN-D4": -133.1, "LC-ωPBE-D3(BJ)": -135.4, "CCSD(T)": -128.8, "ωB97M-V in C-PCM": -120.3}, {"member": "Si(NHSiH₃)₃–NH₂", "note": "The form of O=S(=O)(O)O[Si](N[SiH3])(N[SiH3])N[SiH3] that is used has NH₂(Si)(Si) and O(S) in place of the named form's NH(Si)(Si) and OH(S), since none was found that is clearly lower by ωB97M-V.", "ωB97M-V": -76.6, "PBE0-D3(BJ)": -77.1, "r²SCAN-D4": -78.1, "LC-ωPBE-D3(BJ)": -81.8, "CCSD(T)": -78.2, "ωB97M-V in C-PCM": -69.5}], "agreement": {"margin": 4.0, "all methods": {"on_each_member's_sign": {"agree": 2, "disagree": 0}, "on_each_pair's_order": {"agree": 1, "disagree": 0}}, "PBE0-D3(BJ) against ωB97M-V": {"on_each_member's_sign": {"agree": 2, "disagree": 0}, "on_each_pair's_order": {"agree": 1, "disagree": 0}, "mean_difference": -0.65, "mean_absolute_difference_as_percent_of_the_mean_size": 0.6, "mean_absolute_difference_in_changes_between_members_as_percent_of_their_mean_size": 0.6}, "r²SCAN-D4 against ωB97M-V": {"on_each_member's_sign": {"agree": 2, "disagree": 0}, "on_each_pair's_order": {"agree": 1, "disagree": 0}, "mean_difference": -2.55, "mean_absolute_difference_as_percent_of_the_mean_size": 2.5, "mean_absolute_difference_in_changes_between_members_as_percent_of_their_mean_size": 4.0}, "LC-ωPBE-D3(BJ) against ωB97M-V": {"on_each_member's_sign": {"agree": 2, "disagree": 0}, "on_each_pair's_order": {"agree": 1, "disagree": 0}, "mean_difference": -5.55, "mean_absolute_difference_as_percent_of_the_mean_size": 5.4, "mean_absolute_difference_in_changes_between_members_as_percent_of_their_mean_size": 1.3}, "CCSD(T) against ωB97M-V": {"on_each_member's_sign": {"agree": 2, "disagree": 0}, "on_each_pair's_order": {"agree": 1, "disagree": 0}, "mean_difference": -0.45, "mean_absolute_difference_as_percent_of_the_mean_size": 1.1, "mean_absolute_difference_in_changes_between_members_as_percent_of_their_mean_size": 4.3}, "ωB97M-V in C-PCM against ωB97M-V": {"on_each_member's_sign": {"agree": 2, "disagree": 0}, "on_each_pair's_order": {"agree": 1, "disagree": 0}, "mean_difference": 8.15, "mean_absolute_difference_as_percent_of_the_mean_size": 7.9, "mean_absolute_difference_in_changes_between_members_as_percent_of_their_mean_size": 4.0}}}]}